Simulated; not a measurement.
{"formula": "YScOSe2", "space_group": "P4/nmm", "property": "refractive index and optical absorption", "method": {"name": "r²SCAN by independent particles, moved to HSE06's gap, without excitons, local fields, phonons or spin–orbit coupling", "program": "dft", "known_error": "In our tests on 54 crystals with direct gaps over 1.2 eV, it missed the refractive index measured below the gap by 3% on average, while Abbe numbers were about a quarter too high, and absorption near the edge was often only half the measured."}, "caution": "Some of these results are doubtful; see the notes after them.", "values": {"refractive_index_at_long_wavelengths": 2.68, "electronic_permittivity": 7.19, "refractive_index_at_589_nm": 2.94, "refractive_index_at_589_nm_by_polarisation": {"across c": 2.85, "along c": 3.11}, "birefringence_at_long_wavelengths": 0.125, "birefringence_at_589_nm": 0.255, "abbe_number": null, "onset_of_direct_absorption_at_1_per_μm_eV": 1.62, "onset_above_band_gap_eV": 1.1, "onset_of_direct_absorption_at_10_per_μm_eV": 2.71, "direct_absorption_at_589_nm_per_μm": 1.0, "efficiency_of_an_ideal_solar_cell_0.5_μm_thick_by_direct_absorption_percent": 8.7}, "structure": {"origin_choice": 2, "cell": {"a": 3.865, "c": 13.837}, "sites": [["Y", "2c", 0.25, 0.25, 0.0808], ["Sc", "2c", 0.25, 0.25, 0.6204], ["O", "2a", 0.75, 0.25, 0], ["Se", "2c", 0.25, 0.25, 0.4105], ["Se", "2c", 0.25, 0.25, 0.7984]], "relaxed_in": "r²SCAN", "starting_structure": "a calculated one from the Alexandria database"}, "ground_state": {"method": "r²SCAN", "program": "dft", "energy_above_hull_meV_per_atom": 88, "magnetic_order": "none"}, "notes_on_the_results": {"notes": ["Every transition is moved up by 0.43 eV, which makes the least direct gap 0.61 eV, as in HSE06. The band gap in HSE06 is 0.51 eV, and without phonons nothing is absorbed between the two.", "The transition across r²SCAN's least direct gap, at Γ, is forbidden or nearly so: its Kane energy 2|p|²/m is under 0.01 eV. The first transition at that point whose mean Kane energy is 1 eV or more lies 1.67 eV higher.", "Direct absorption that is under 1 per μm, but can still matter in a thick piece, begins at the least direct gap of 0.61 eV.", "Some polarisation reaches 1 per μm at 0.67 eV, and at 2.31 eV all of them do, a spread of 1.64 eV. By axis, it is first reached at 0.67 eV across c and 2.31 eV along c. In between, the strongest absorption falls back to 0.60 per μm, at 0.80 eV.", "Up to 8 eV, the mean ε₂, smoothed by 0.1 eV, has peaks of 0.42 at 0.9 eV, 8.8 at 3.5 eV and 7.8 at 5.5 eV.", "Light of 589 nm lies above the direct gap, so the index there is the real part of a complex one, which we haven't tested and which can change fast with the wavelength. The mean index rises by 0.3367 from 656 to 486 nm, for an Abbe number of 5.8, which doesn't count, since the crystal absorbs at or near those wavelengths.", "Sunlight (AM1.5G) offers 66.3 mA/cm² above the band gap of 0.51 eV, of which a film 500 nm thick on a mirror, with no reflection at its front, absorbs 39.1 by direct transitions. With only the radiative loss of a perfect absorber with that gap, a film's efficiency would be 8.7%. That is as uncertain as the absorption near the edge.", "The shift exceeds the gap that it corrects, so the strength of the absorption near the edge is uncertain.", "Spin–orbit coupling, which is left out, narrows the least direct gap by 0.13 eV, and may move the onsets by as much.", "The onsets share the error of HSE06's gap. In our tests on 27 semiconductors to which it gave under 1 eV, HSE06 missed the measured gap by 0.2 eV on average.", "The remaining notes are on the crystal's structure and ground state.", "In r²SCAN, a gap as narrow as this crystal's is often half the real one, or less."]}, "run_times": {"this_property": ["HSE06 single point with band energies, 2 runs (10 atoms, 98 k-points): 16 s (bands at 3 k-points) and 19 s (bands at 5 k-points) on 16 vCPUs (AMD EPYC).", "r²SCAN single point with independent-particle optics (10 atoms, 243 k-points, 120 bands, k·p interpolation between the k-points): 62 s on 4 vCPUs (AMD EPYC).", "r²SCAN single point with independent-particle optics (10 atoms, 243 k-points, 1 k-point for the optics, 33 empty bands): 12 s on 4 vCPUs (AMD EPYC).", "Together these used 14 vCPU-minutes."]}}